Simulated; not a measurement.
{"formula": "BaPd3Rh4O12", "space_group": "Im-3", "property": "band gap", "method": {"name": "HSE06, without phonons or spin–orbit coupling", "program": "dft", "known_error": "In our tests HSE06 and r²SCAN disagreed on which magnets are half-metals, as on Co₂MnSi and Co₂FeSi, and we have no test of one spin's gap against measurement."}, "notes": ["HSE06 exaggerates a metal's splitting of the spins, and can make a half-metal of one that really has no such gap, or no moments.", "The calculation keeps the crystal's symmetry, so it could miss a gap that needs orbitals or charges to order, or atoms to pair.", "Spin–orbit coupling, which is left out, can open a gap in a partly filled 4d or 5d shell.", "An atomic sphere holds only a third to three quarters of a 4d or 5d ion's spin.", "The remaining notes are on the crystal's structure and ground state.", "Without a U, r²SCAN can turn an insulating oxide or halide with moments into a metal.", "r²SCAN can give a metal moments that are too large, or that the real one lacks, and can choose the wrong order."], "caution": "Some of these results are doubtful; see the notes after them.", "values": {"band_gap_eV": 0.0, "gap_of_one_spin_eV": 1.99, "sizes_of_the_largest_moments_within_atomic_spheres_μB": {"Pd": 0.32, "Rh": 0.25, "O": 0.15}}, "structure": {"cell": {"a": 7.6}, "sites": [["Ba", "2a", 0, 0, 0], ["Pd", "6b", 0, 0.5, 0.5], ["Rh", "8c", 0.25, 0.25, 0.25], ["O", "24g", 0, 0.1812, 0.3115]], "relaxed_in": "r²SCAN", "starting_structure": "a calculated one from the Alexandria database"}, "ground_state": {"method": "r²SCAN", "program": "dft", "energy_above_hull_meV_per_atom": 60, "band_gap_eV": 0.0, "magnetic_order": "ferromagnetic"}, "notes_on_the_results": {"notes": ["It is a half-metal in HSE06: the majority spin has a gap of 1.99 eV, with the Fermi level about 0.3 eV above the gap's lower edge.", "In r²SCAN it isn't a half-metal.", "HSE06's run for the gap ends with other moments than the ground state's: the net moment per formula unit goes from 2.16 to 4.00 μB."]}, "run_times": {"this_property": ["HSE06 single point with band energies (20 atoms, 4×4×4 k-mesh, bands at 2 k-points, spin-polarised): 2.2 min on 16 vCPUs (Intel Xeon).", "PBEsol+U single point (20 atoms, 3×3×3 k-mesh, spin-polarised): 14 s on 4 vCPUs (Intel Xeon).", "HSE06 single point (20 atoms, 4×4×4 k-mesh, spin-polarised): 3.8 min on 16 vCPUs (Intel Xeon).", "Together these used 96 vCPU-minutes."]}}